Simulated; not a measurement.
{"formula": "RbAuSe", "space_group": "Cmcm", "property": "point defect", "of": {"defect": "interstitial Rb"}, "method": {"name": "r²SCAN+rVV10 supercell at one k-point, searched from several starting structures in PBEsol, corrected for its size, and set against HSE06's band edges", "program": "VASP 6.6.1, with our DFT code for the band edges and the permittivity, and pydefect 0.10.1 for the correction"}, "notes": ["Charges from +1 to −1 were calculated, in a supercell of 48 atoms whose images lie 12.6 Å apart. There, at one mean-value k-point, away from Γ, VASP relaxed five defect structures with PBEsol, and then, with r²SCAN+rVV10, the best at each charge that the defect held. A relaxation stops, often at its first step in the second functional, once it is predicted to gain under 4 meV more in the first or 8 meV in the second, and that gain is counted. One that runs out of steps may have up to 50 meV left. The size correction (after Kumagai and Oba) uses a static permittivity of 5.3 to 9.5 by axis.", "Only its likeliest places were calculated, so a lower one may have been missed. Only the nearest neighbours are listed, so longer bonds may be left out.", "The remaining notes are on the crystal's structure and ground state.", "The gap in r²SCAN+rVV10 is typically 20 to 30% too narrow, by our tests.", "With spin–orbit coupling a gap in r²SCAN+rVV10 is usually too narrow, so it needn't be nearer the real one than the gap without."], "caution": "Some of these results are doubtful; see the notes after them.", "structure": {"cell": {"a": 6.719, "b": 8.348, "c": 6.688}, "sites": [["Rb", "4c", 0, 0.3686, 0.25], ["Au", "4a", 0, 0, 0], ["Se", "4c", 0, 0.788, 0.25]], "relaxed_in": "r²SCAN+rVV10", "starting_structure": "a measured one from the Crystallography Open Database"}, "values": {"stable_charges": null, "transition_levels": null, "formation_energy_with_fermi_level_at_valence_band_top_eV": null, "formation_energy_with_fermi_level_in_mid_gap_eV": null}, "ground_state": {"method": "r²SCAN+rVV10", "program": "our DFT code", "energy_above_hull_meV_per_atom": 0, "magnetic_order": "none"}, "notes_on_the_results": {"notes": ["The band edges are HSE06's, by our DFT code, 2.7 eV apart. Aligned by the mean electrostatic potential, HSE06's valence-band top lies 0.37 eV below r²SCAN+rVV10's, and its conduction-band bottom 0.19 eV above r²SCAN+rVV10's, whose gap is 2.10 eV with the supercell's settings. These values leave out spin–orbit coupling, which narrows the ground state's gap by 0.10 eV. Unless it is said below, a deep level stays put while those edges move, so its depth changes by that edge's shift.", "The defect's levels aren't settled, since at a charge of +1 the whole cell rearranged. Started from the same rearrangement, the perfect supercell gains nothing that matters in PBEsol, so the rearrangement is the defect's own, and reaches too far for this cell.", "The study goes on without counting those runs of the defect, so none of the numbers below is settled. That leaves no calculated state at a charge of +1, though one there may be stable. It may lie far lower, so any formation energy below may be far too high, and any charge beyond those that were calculated is a guess. As the Fermi level rises through the gap, the defect's charge goes from 0 to −1. (0/−1) lies 1.61 eV above the valence-band top and 1.05 eV below the conduction-band bottom.", "At a charge of 0, with one unpaired electron and 71% of the atoms' spin on one Au and two Se, it has 3 Au at 3.02 to 3.85 Å, 4 Rb at 3.13 to 4.09 Å and 4 Se at 3.21 to 3.33 Å, and one Au atom has moved 1.0 Å away from it. At a charge of −1, it has 3 Au at 2.98 to 3.68 Å, 4 Se at 3.26 to 3.30 Å and 4 Rb at 3.28 to 3.80 Å, and one Au atom has moved 1.1 Å away from it.", "Formation energy, not settled: 3.41 eV with the Fermi level in mid-gap (3.41 eV at the valence-band top and 2.36 eV at the conduction-band bottom), under the conditions of growth that favour the defect most, with a chemical potential, counted from the element at 0 K, of −1.61 eV for Rb, in equilibrium with elemental Au and solid Rb₃AuSe₂ (structure by analogy). Under the conditions that favour it least, it costs 0.52 eV more.", "At a charge of −1 the defect can capture a hole from the valence-band top, which frees 1.61 eV. Its luminescence isn't settled, since its levels aren't, so these numbers are only for information. The atoms then move, by 19.6 amu^½ Å in mass-weighted distance, and give 0.73 eV to phonons, so the emission peaks at 0.88 eV. Of that relaxation, 0.13 eV is the correction for the cell's size, mostly for the ions' polarisation beyond it. The motion and its forces are only those within the cell. By the forces that set off that motion, the phonons' mean energy is 6 meV, and so the Huang–Rhys factor is 117. That makes the band 0.16 eV wide at half its height in the cold, and 0.46 eV at 300 K. The two states' parabolas cross 0.27 eV up, which is the classical barrier to capture without light. Any error in HSE06's gap passes into these energies.", "At a charge of +1 and −1 at least one starting structure didn't settle, or rearranged the whole cell, and is left out. At a charge of −1 the defect has more electrons than its kind usually holds. The extra electrons may be trapped on the host's atoms beside it, and no run shows whether they would be lower if trapped far away.", "These further numbers aren't settled. A state at a charge of +1 isn't counted, since the whole cell rearranged. If it is counted, then by r²SCAN+rVV10's own states, at +1, 0 and −1, (+1/−1) lies 0.77 eV below the conduction-band bottom. The formation energy in mid-gap is then 2.58 eV, under the conditions of growth that favour the defect most."], "on_the_method": {"known_error": "This sort of defect wasn't checked systematically, but donors' levels deeper than 0.1 eV were 0.4 eV from measured ones on average, and anion vacancies' 0.6 eV; formation energies were 0.5 eV off for Schottky and Frenkel pairs, nearly all in halides, and a like calculation of neutral oxygen vacancies was 0.8 eV off."}}, "run_times": {"this_property": ["Our DFT code, r²SCAN single point, 2 runs (6 atoms): 6 s (60 k-points) and 6 s (192 k-points) on 4 vCPUs (AMD EPYC).", "Our DFT code, r²SCAN single point with band energies, 4 runs (6 atoms, 60 k-points): from 6 s to 8 s (both of those: bands at 16 k-points) on 4 vCPUs (AMD EPYC), summing to 29 s.", "Our DFT code, HSE06 single point with band energies (6 atoms, 64 k-points, bands at 3 k-points): 50 s on 16 vCPUs (AMD EPYC).", "Our DFT code, r²SCAN single point with band energies (6 atoms, 108 k-points, bands at 4 k-points): 8 s on 4 vCPUs (AMD EPYC).", "Our DFT code, r²SCAN DFPT Γ-point phonons, permittivity and Born charges with their ground state (6 atoms, 72 k-points, further k-points of its own for the field's response): 24 s on 16 vCPUs (AMD EPYC).", "pydefect, finite-size charge corrections, 7 runs: 2 to 3 s each on 4 vCPUs, summing to 15 s.", "Its runs, timed or not, include those on the perfect crystal, and any on an element, but not those behind its hull of competing phases."]}}